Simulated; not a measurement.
{"formula": "Ag8SiS6", "space_group": "Pna2_1", "property": "the gap in a hybrid made for molecules, with unscreened exchange at long range", "method": {"name": "a long-range corrected hybrid, starting from the crystal as relaxed in r²SCAN", "program": "dft", "settings": {"hybrid": "LC-wPBE"}, "run_in": "LC-ωPBE", "as_run": ["The DFT code calculated the crystal as relaxed in r²SCAN, with no atom moved, in LC-ωPBE, which has no exact exchange at short range and 100% at long range, on PBE."], "in_general": "CAM-B3LYP (Yanai et al., 2004) and LC-ωPBE (Vydrov and Scuseria, 2006) lack a crystal's screening. Spin–orbit coupling and zero-point motion are left out. Allowing for those, in our tests CAM-B3LYP's gaps were 1 to 3 eV too wide in semiconductors and main-group oxides, and LC-ωPBE's 4 to 5, reaching 5 and 7 with partly filled d shells. CAM-B3LYP was within about 1 eV in alkali halides and alkaline-earth fluorides. The DFT code gives the levels and the moments. Our own scripts find the band edges, taking levels between the k-mesh's points from a like hybrid of shorter range."}, "notes": ["The DFT code calculated the crystal as relaxed in r²SCAN, with no atom moved, in LC-ωPBE, which has no exact exchange at short range and 100% at long range, on PBE."], "structure": {"cell": {"a": 15.084, "b": 7.463, "c": 10.571}, "sites": [["Ag", "4a", 0.0125, 0.0155, 0], ["Ag", "4a", 0.0611, 0.2333, 0.2249], ["Ag", "4a", 0.0684, 0.5717, 0.9063], ["Ag", "4a", 0.0888, 0.607, 0.5813], ["Ag", "4a", 0.1325, 0.2682, 0.7569], ["Ag", "4a", 0.2243, 1.0028, 0.9708], ["Ag", "4a", 0.2308, 0.8765, 0.5767], ["Ag", "4a", 0.2404, 0.6299, 0.7915], ["Si", "4a", 0.1233, 0.732, 0.2378], ["S", "4a", 0.0075, 0.7275, 0.1214], ["S", "4a", 0.1137, 0.8259, 0.7559], ["S", "4a", 0.1214, 0.502, 0.3589], ["S", "4a", 0.1204, 0.269, -0.0058], ["S", "4a", 0.1275, 0.9642, 0.3579], ["S", "4a", 0.236, 0.728, 0.1166]], "relaxed_in": "r²SCAN", "starting_structure": "a measured one from the Crystallography Open Database"}, "values": {"band_gap_by_LC-ωPBE_in_eV": 6.54}, "notes_on_the_results": {"notes": ["Band gap (LC-ωPBE): 6.54 eV, direct, at Γ. r²SCAN's own gap is 1.08 eV, and direct."]}, "run_times": {"this_calculation": ["LC-ωPBE single point (60 atoms, 4 k-points): 4.1 min on 32 vCPUs (AMD EPYC).", "The DFT code, double-range-separated hybrid single point with band energies (60 atoms, 4 k-points, bands at 1 k-point): 7.0 min on 32 vCPUs (AMD EPYC).", "Together these used 5.9 vCPU-hours."]}}